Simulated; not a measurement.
{"material": "amorphous In₇₁Ga₂₃Sn₆ oxide", "nominal_atomic_percent": {"Ga": 9.09, "In": 28.06, "O": 60.47, "Sn": 2.37}, "how_its_cells_were_made": "The learned potential PET-MAD-S 1.6 cooled 6 melts of about 100 atoms (starting temperature 3200 to 3600 K) at 70 to 240 K/ps, with its pressure corrected to DFT's, to 45% of their starting temperature, and then to 300 K in a few ps. VASP, in r²SCAN+rVV10 without spin, then relaxed each glass's atoms and volume at 0 K. Springs kept the hot anions from pairing. So fast a quench leaves more disorder than a real glass has, and the composition may really crystallise or unmix.", "cell": "Number 4 of 6. One cell's values scatter about the glass's.", "atoms_in_the_cell": {"Ga": 9, "In": 27, "O": 60, "Sn": 3}, "structure": {"method": "A learned potential's quench, last relaxed in r²SCAN+rVV10 by our DFT code.", "cubic_cell_side_angstrom": 10.921, "positions_angstrom": {"Ga": [[1.56, 3.28, 0.62], [6.76, 5.83, 1.52], [6.09, 7.73, 4.02], [3.07, 9.51, 9.54], [6.84, 10.75, 3.36], [10.9, 5.2, 3.1], [8.36, 0.71, 0.76], [1.16, 10.02, 6.92], [4.43, 7.57, 0.53]], "In": [[0.4, 7.88, 5.09], [2.1, 6.23, 10.18], [7.7, 3.81, 10.52], [1.87, 4.76, 6.54], [4.53, 3.34, 1.18], [1.43, 1.57, 8.92], [8.55, 8.91, 6.0], [0.08, 9.91, 10.58], [7.72, 3.12, 3.11], [3.58, 10.05, 4.35], [6.76, 6.48, 8.27], [3.28, 6.19, 3.46], [10.09, 4.18, 8.59], [4.26, 4.07, 8.68], [8.81, 0.61, 8.29], [5.5, 1.32, 9.61], [7.4, 2.94, 6.93], [9.67, 6.52, 10.81], [3.02, 7.47, 7.01], [10.24, 0.33, 3.1], [2.16, 2.73, 3.66], [8.98, 8.15, 2.46], [1.31, 8.15, 2.02], [10.39, 2.83, 5.61], [6.96, 9.15, 0.04], [3.73, 0.07, 1.4], [8.39, 5.71, 5.31]], "O": [[10.64, 9.24, 3.1], [5.08, 0.03, 3.17], [7.55, 10.2, 7.25], [1.97, 8.95, 8.19], [8.23, 1.07, 3.59], [5.1, 7.7, 7.07], [9.28, 4.4, 3.82], [10.16, 0.35, 0.99], [10.49, 9.58, 6.12], [3.53, 7.75, 9.85], [8.07, 7.11, 6.83], [3.52, 2.07, 8.76], [3.73, 3.43, 6.47], [9.1, 4.29, 6.63], [0.37, 1.63, 4.14], [2.74, 2.13, 1.66], [1.01, 6.66, 6.67], [1.96, 0.72, 7.11], [2.4, 9.88, 2.54], [4.62, 10.44, 6.25], [8.97, 1.55, 6.44], [3.88, 4.17, 3.55], [2.91, 5.58, 8.29], [5.84, 1.68, 7.56], [0.42, 2.69, 10.28], [8.4, 5.47, 9.28], [5.69, 3.49, 10.1], [6.61, 3.3, 4.97], [7.11, 9.23, 4.47], [4.34, 8.01, 3.75], [0.93, 4.19, 4.76], [5.17, 1.36, 0.7], [6.65, 8.35, 9.12], [6.14, 4.22, 2.16], [0.22, 5.48, 9.84], [8.08, 2.43, 1.14], [7.54, 0.23, 10.06], [8.52, 2.69, 8.92], [6.37, 6.01, 4.66], [3.02, 4.29, 10.83], [4.64, 10.38, 9.03], [10.73, 10.9, 8.78], [7.01, 7.43, 2.39], [8.99, 8.47, 0.22], [8.39, 5.21, 1.0], [0.84, 8.04, 10.9], [2.16, 9.03, 5.55], [1.01, 4.06, 2.15], [2.99, 6.81, 1.43], [1.28, 6.68, 3.62], [10.39, 6.63, 1.92], [5.96, 4.72, 7.36], [0.67, 3.23, 7.46], [4.98, 9.28, 0.76], [3.25, 1.29, 4.76], [3.54, 5.9, 5.56], [2.16, 10.76, 10.53], [7.7, 10.17, 1.79], [9.32, 7.41, 4.5], [5.72, 6.35, 0.12]], "Sn": [[5.75, 9.48, 7.64], [3.88, 1.38, 6.69], [5.06, 4.55, 5.33]]}}, "density": {"method": "The volume that VASP's r²SCAN+rVV10 gave after the learned potential's quench.", "known_error": "It was 4% from the measured density (root mean square) in 45 oxide glasses and dense films.", "g_per_cm3": 6.43}, "thermal_conductivity": {"method": "Calculated by the harmonic theory of Allen and Feldman, in r²SCAN+rVV10 without spin, by our plane-wave PAW DFT code. That relaxed the cell's atoms again at its volume, to 0.003 eV/Å, and found its force constants by perturbation theory, at 500 eV and Γ. They were interpolated to 4×4×4 wavevectors, with the long-ranged forces of the Born charges. A mode's diffusivity sums its couplings to the others by the heat flux, and we gave that sum's delta function a Gaussian's standard deviation of 1 meV, which is four spacings of the lower half of the modes. The modes have Bose–Einstein statistics, and the structure is frozen at every temperature. Anharmonicity, the long free paths of sound waves, any electrons' heat and a film's interfaces are left out.", "known_error": "It usually reads low, and it failed its check on films. For about 55 bulk oxide glasses at room temperature, it gave a median 0.8 of the measured value, and 0.65 to 1.1 for eight in ten. About a quarter of those were measured as diffusivities, which we multiplied by our own heat capacities. For 19 oxide and nitride films the median was 0.8 too, but that range was 0.5 to 1.6, and it predicted the changes between one laboratory's films no better than assuming none. In–Zn and In–Ga–Zn oxides read 0.45 to 0.75, and no oxide of Hf or Zr could be checked. Other temperatures are nearly unchecked, and the cold values can be much lower still, as Si₃N₄'s was at 100 K.", "at_300_k_w_per_m_k": 0.733, "along_x_y_and_z_at_300_k_w_per_m_k": [0.71, 0.739, 0.748], "by_temperature_w_per_m_k": {"100 K": 0.427, "150 K": 0.552, "200 K": 0.636, "250 K": 0.693, "300 K": 0.733, "400 K": 0.78, "500 K": 0.806, "600 K": 0.821}}, "dielectric_response": {"method": "Perturbation theory in r²SCAN+rVV10 by our DFT code, on a shifted 2×2×2 mesh, with the ions' part from the harmonic modes at Γ. One soft mode can dominate that part in a cell.", "known_error": "These weren't themselves checked against measurements. In 356 oxide cells both constants were a median 2% above those of a method in VASP, whose static constant erred by about 25% against measured oxides. That one was 1.6 to 1.8 times too high for five of nine films with much La or Zr, and only 0.4 to 0.6 of the four highest measured constants, those of Nb₂O₅, SrTa₂O₆, LaLuO₃ and a bismuth borate.", "electronic_dielectric_constant": 4.27, "static_dielectric_constant": 14.8, "mean_born_charges_e": {"Ga": 2.84, "In": 3.26, "O": -2.09, "Sn": 3.99}}, "notes_on_the_results": {"remarks": ["1 of the 6 melts showed Bragg peaks at first, and ended amorphous only when cooled again, faster."]}, "run_times": ["r²SCAN+rVV10 relaxation, perturbation theory with a field and Allen–Feldman sums in our DFT code (99 atoms): 614 s on 16 vCPUs (AMD EPYC)."]}